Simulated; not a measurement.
{"formula": "KTlSn2Br6", "space_group": "R3", "property": "Mössbauer parameters", "of": {"nucleus": "119Sn"}, "method": {"name": "r²SCAN+rVV10", "program": "dft", "known_error": "In our tests its isomer shifts missed 27 measured ones by 0.12 mm/s on average, and its splittings were typically a quarter off, and too large for tin(II)."}, "notes": ["The parameters are for atoms at rest. Velocities are for the γ ray of 23.87 keV. The splitting has the sign of eQVzz, for the excited level's tabulated quadrupole moment Q of −132 mb (Stone, IAEA, INDC(NDS)-0833, 2021). A site's number counts its element's sites in the structure's order.", "The isomer shift is against CaSnO₃ or SnO₂, from the density at the nucleus by a straight line that is fitted to the measured shifts of 27 sites. How well it ranks similar crystals hasn't been tested.", "Spin–orbit coupling is left out, which can move the gradients at and beside Tl and Sn. In our tests it moved some heavy elements' by next to nothing, and Bi's in Bi₂Se₃ by over half.", "The remaining notes are on the crystal's structure and ground state.", "Without spin–orbit coupling, the gap in r²SCAN+rVV10 of a halide of Tl or Pb is typically about 10% too narrow.", "With spin–orbit coupling a gap in r²SCAN+rVV10 is usually too narrow, so it needn't be nearer the real one than the gap without."], "caution": "The crystal's structure or ground state is in some doubt; see the notes after the results.", "values": {"sites": {"Sn1": {"isomer_shift_mm_per_s": 3.87, "quadrupole_splitting_mm_per_s": 0.6, "Vzz_1e21_V_per_m2": -7.25, "asymmetry": 0, "Vzz_axis": "along c"}, "Sn2": {"isomer_shift_mm_per_s": 3.84, "quadrupole_splitting_mm_per_s": 0.59, "Vzz_1e21_V_per_m2": -7.08, "asymmetry": 0, "Vzz_axis": "along c"}}, "mean_isomer_shift_mm_per_s": 3.85}, "structure": {"cell": {"a": 8.355, "c": 17.534}, "sites": [["K", "3a", 0, 0, 0], ["Tl", "3a", 0, 0, 0.5048], ["Sn", "3a", 0, 0, 0.2654], ["Sn", "3a", 0, 0, 0.7607], ["Br", "9b", 0.0477, 0.6285, 0.5204], ["Br", "9b", 0.0575, 0.412, 0.027]], "relaxed_in": "r²SCAN+rVV10", "starting_structure": "a calculated one from the Alexandria database"}, "ground_state": {"method": "r²SCAN+rVV10", "program": "dft", "energy_above_hull_meV_per_atom": 43, "magnetic_order": "none"}, "notes_on_the_results": {"notes": ["By Löwdin's projections, Sn1's valence shell holds 1.90 s and 1.52 p electrons, of which the p orbital along the axis of Vzz holds 0.56 electrons, and the two across it 0.48 each on average; Sn2's valence shell holds 1.89 s and 1.53 p electrons, of which the p orbital along the axis of Vzz holds 0.57 electrons, and the two across it 0.48 each on average. These counts move charge from anions to cations, so they compare only between sites with like neighbours, and to about 0.03 electron. In our tests an imbalance of under 0.2 electron followed the gradient poorly. In a few test crystals an s electron was worth about +3.6 mm/s of shift, and a p electron −0.4.", "The remaining notes are on the crystal's structure and ground state.", "The crystal's relaxation moved far from the starting structure."]}, "run_times": {"this_property": ["r²SCAN+rVV10 single point with electric field gradients (10 atoms, 5×5×5 k-mesh): 48 s on 4 vCPUs (Intel Xeon).", "r²SCAN+rVV10 single point (10 atoms, 5×5×5 k-mesh): 60 s on 4 vCPUs (Intel Xeon).", "Together these used 7.2 vCPU-minutes."]}}